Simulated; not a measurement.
{"formula": "Pd6SnSb", "space_group": "P4/mmm", "property": "electric field gradients and quadrupole couplings", "method": {"name": "r²SCAN", "program": "our DFT code", "known_error": "In our tests on 74 crystals, 83 quadrupole couplings of various elements lay typically 10% from the measured ones, and within 25% four times in five, though small ones can be far off."}, "notes": ["The gradients are for atoms at rest. Vzz is the tensor's principal value of largest size. A coupling is the size of eQVzz/h, for the isotope's tabulated quadrupole moment Q (Stone, IAEA, INDC(NDS)-0833, 2021). A site's number counts its element's sites in the structure's order.", "Spin–orbit coupling is left out, which can move the gradients at and beside Sn and Sb. In our tests it moved some heavy elements' by next to nothing, and Bi's in Bi₂Se₃ by over half."], "caution": "Some of these results are doubtful; see the notes after them.", "values": {"sites": {"Pd1": {"Vzz_1e21_V_per_m2": -8.39, "asymmetry": 0.33, "isotope": "105Pd", "quadrupole_coupling_size_MHz": 134, "highest_NQR_line_MHz": 39.3}, "Pd2": {"Vzz_1e21_V_per_m2": -8.77, "asymmetry": 0.01, "isotope": "105Pd", "quadrupole_coupling_size_MHz": 140, "highest_NQR_line_MHz": 42.0}, "Sn": {"Vzz_1e21_V_per_m2": -1.29, "asymmetry": 0.0}, "Sb": {"Vzz_1e21_V_per_m2": 2.84, "asymmetry": 0.0, "Vzz_axis": "along c", "isotope": "121Sb", "quadrupole_coupling_size_MHz": 37.3, "highest_NQR_line_MHz": 11.2}}}, "structure": {"cell": {"a": 5.677, "c": 4.002}, "sites": [["Pd", "2e", 0, 0.5, 0.5], ["Pd", "4j", 0.2488, 0.2488, 0], ["Sn", "1b", 0, 0, 0.5], ["Sb", "1d", 0.5, 0.5, 0.5]], "relaxed_in": "r²SCAN", "starting_structure": "a calculated one from the Alexandria database"}, "ground_state": {"method": "r²SCAN", "program": "our DFT code", "energy_above_hull_meV_per_atom": 31, "magnetic_order": "none"}, "notes_on_the_results": {"notes": ["By Löwdin's projections, Sb's p orbital along the axis of Vzz holds 1.02 electrons, and the two across it 1.05 each on average. These counts move charge from anions to cations, so they compare only between sites with like neighbours, and to about 0.03 electron. In our tests an imbalance of under 0.2 electron followed the gradient poorly.", "The gradient at Pd1 and Pd2 is what is left of large parts that cancel. In our repeats of gradients over 0.3 × 10²¹ V/m² that passed our other checks, our DFT code's and VASP's sizes differed by over a quarter at 3 of 36 sites of Pd and 12 of 55 of Pt.", "At Pd1, Pd2 and Sn, a coarser mesh of k-points may change the gradient by up to a quarter, or by 0.04 × 10²¹ V/m² where it is small."]}, "run_times": {"this_property": ["Our DFT code, r²SCAN single point with electric field gradients (8 atoms, 3,000 k-points): 16 s on 16 vCPUs (AMD EPYC).", "Our DFT code, r²SCAN single point with electric field gradients (8 atoms, 1,408 k-points): 30 s on 4 vCPUs (AMD EPYC).", "Our DFT code, r²SCAN single point (8 atoms, 648 k-points): 23 s on 4 vCPUs (AMD EPYC).", "Together these used 7.8 vCPU-minutes."]}}